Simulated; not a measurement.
{"formula": "SrCu6As4", "space_group": "I4/mmm", "property": "Bader charges", "method": {"name": "r²SCAN, with Bader's analysis of the density", "program": "our DFT code", "known_error": "In our tests on over 100 crystals, our DFT code's and VASP's mean charges of an element differed by 0.01 e in the median, and by about 0.3 e at most, in perchlorates, where our DFT code's match a calculation with all the electrons."}, "notes": ["Sites are numbered by element in the order of the structure's list, and are given only where an element's atoms differ by 0.05 e or more.", "A Bader charge is not an oxidation state: in a salt it's usually smaller, and in an alloy it also counts how the atoms share the space.", "Our own script averages the atoms' charges, and gives any maximum of the density on a bond between two like atoms of a non-metal or metalloid to those atoms.", "Electrons between the atoms, as in an electride, count as an atom's unless the density has a maximum there."], "structure": {"cell": {"a": 4.149, "c": 21.365}, "sites": [["Sr", "2a", 0, 0, 0], ["Cu", "4d", 0, 0.5, 0.25], ["Cu", "8g", 0, 0.5, 0.1229], ["As", "4e", 0, 0, 0.1873], ["As", "4e", 0, 0, 0.4383]], "relaxed_in": "r²SCAN", "starting_structure": "a calculated one from the Alexandria database"}, "values": {"mean_charges_e": {"Sr": 1.4, "Cu": 0.23, "As": -0.69}, "charges_of_unlike_sites_e": {"Cu1": 0.28, "Cu2": 0.2, "As1": -0.59, "As2": -0.79}, "mean_basin_volumes_Å3": {"Sr": 17.6, "Cu": 13.6, "As": 21.1}}, "ground_state": {"method": "r²SCAN", "program": "our DFT code", "energy_above_hull_meV_per_atom": 21, "magnetic_order": "none"}, "run_times": {"this_property": ["Our DFT code, r²SCAN single point with Bader charges (11 atoms, 576 k-points): 32 s on 4 vCPUs (AMD EPYC)."]}}